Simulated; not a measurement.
{"formula": "Sr2NiPdAl4", "space_group": "Amm2", "property": "optical response and colour of a metal", "method": {"name": "r²SCAN", "program": "dft", "known_error": "In our tests on 21 metals, its reflectance near 633 nm missed the measured one by 4 percentage points in the median, but by 19 to 28 in copper, TiN and AuAl₂, and in an earlier test by 38 in VN."}, "notes": ["The spectrum is that of independent particles, without local fields or spin–orbit coupling. The free electrons' damping isn't calculated, but taken as 0.1 eV. The transitions between bands are smeared by 0.1 eV, and their lifetimes, which would smooth peaks and dips, are left out.", "A reflectance is a flat surface's at normal incidence, and the colour is that of its mirror reflection in daylight. They and ε are means over polarisations. The film is free-standing and has that mean ε, and the sunlight is AM1.5G. The sphere is far smaller than the wavelength, and a value for a range is a mean over photon energy. The dip is the lowest clear local minimum from 390 to 750 nm, and its place is only rough.", "The lowest plasmon is taken as the first energy at which ε₁ rises through zero with an ε₂ under 2, or under 5 if that zero is sharp. The strongest peak of energy loss can lie far higher. Over 8 eV ε₁ often grazes zero, so the plasmon can be many eV wide, and another zero could have counted. Its energy hasn't been tested against measurement."], "values": {"unscreened_plasma_energy_of_free_electrons_eV": 3.96, "least_unscreened_plasma_energy_over_polarisations_eV": 3.31, "polarisation_of_plasmon_and_onset": "along b", "lowest_plasmon_eV": 12.56, "interband_onset_eV": null, "reflectance_percent": {"450 nm": 42, "550 nm": 41, "633 nm": 51, "650 nm": 53}, "permittivity_at_633_nm": {"ε1": -3.4, "ε2": 9.0}, "dip_in_reflectance": {"wavelength_nm": 520, "reflectance_percent": 40}, "interband_ε2": {"0.5 eV": 70, "0.75 eV": 54, "1 eV": 28, "1.25 eV": 18, "1.5 eV": 13, "2 eV": 8.7, "3 eV": 10, "5 eV": 4.6}, "plasmonic_quality_−ε1/ε2_at_633_nm": 0.38, "colour_CIELAB": {"L*": 71, "a*": 7, "b*": 1, "C*": 7}, "sunlight_absorbed_by_an_opaque_piece_percent": 42, "daylight_through_a_10_nm_film_percent": 43, "width_of_hyperbolic_range_eV": 0.0, "absorption_of_a_small_sphere_in_water_um2_per_um3": {"400 to 700 nm": 24, "700 to 1350 nm": 7.2}, "mean_interband_ε2_from_800_to_2500_nm": 35}, "structure": {"cell": {"a": 7.307, "b": 4.172, "c": 11.383}, "sites": [["Sr", "2a", 0, 0, 0], ["Sr", "2b", 0.5, 0, 0.088], ["Ni", "2a", 0, 0, 0.2657], ["Pd", "2b", 0.5, 0, 0.8193], ["Al", "4c", 0.1788, 0, 0.7262], ["Al", "4c", 0.301, 0, 0.3577]], "relaxed_in": "r²SCAN", "starting_structure": "a calculated one from the Open Quantum Materials Database"}, "ground_state": {"method": "r²SCAN", "program": "dft", "energy_above_hull_meV_per_atom": 10, "magnetic_order": "none"}, "notes_on_the_results": {"notes": ["The free electrons' plasma energy is 3.96 eV (4.1 along a, 4.4 along b and 3.3 along c). The plasmon is given for light polarised along b, where the crystal conducts best. That polarisation's ε₁ first rises through zero at 2.45 eV, but with an ε₂ of 10 that is too damped to count as a plasmon. The lowest zero that is sharp, or has little loss, is the plasmon at 12.56 eV.", "Up to 8 eV, the mean ε₂ of the transitions between bands has a local peak of 11 at 3.4 eV. For light polarised along b, the ε₂ of the transitions between bands is already over 1 at 0.3 eV, the lowest energy that is looked at, so no onset is given. A clear window, in which it stays under 1 just above the plasmon, is looked for only where the plasmon lies under 5 eV.", "At 633 nm, depending on the polarisation, it reflects 55% along a, 48% along b and 50% along c, a contrast of 7 points.", "The absorption of a small sphere of it in water has no strong, clear peak between 0.5 and 5 eV, but rises to 102 μm² per μm³ by 5 eV. The sphere's plasmon needs ε₁ near −3.5 and a small ε₂.", "From 2.20 eV to 3.88 eV, ε₁ is negative for one polarisation and positive for another, and that is the widest of several such stretches. But to count as hyperbolic it has to be larger in size than ε₂ in both, and no such range is 0.05 eV wide. Within that stretch it comes nearest at 2.84 eV, where ε is 2.0 + 13i along a, −1.6 + 11i along b and 0.16 + 7.7i along c."]}, "run_times": {"this_property": ["r²SCAN single point with independent-particle optics (8 atoms, 384 k-points, 106 bands, k·p interpolation between the k-points): 2.7 min on 4 vCPUs (AMD EPYC)."]}}